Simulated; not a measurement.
{"formula": "Co6Zn2CN", "space_group": "P4/mmm", "property": "relaxed structure and formation energy", "method": {"name": "r²SCAN", "program": "dft", "known_error": "On magnetic metals in our tests, it missed measured formation enthalpies by 0.08 eV per atom and volumes by 2% on average. Its competing phases and elements may have used one too. Put on one zero, their energies agreed within 0.13 meV per atom in nine of ten, but about one magnetic run in fifty ended in another state."}, "notes": ["A learned potential took the relaxation's first steps, and DFT finished it. No distortion of lower symmetry was looked for, except any that an order of spins or orbitals brings, so the crystal may be unstable against one.", "The hull is built from a list of measured and predicted phases of these elements, in the same method. Most of those were relaxed by a learned potential and then loosely by DFT, which in a few left the potential's cell as it was.", "In our tests the cohesive energies of 22 transition metals missed by 0.4 eV per atom on average, and a compound carries its elements' errors in proportion.", "The states at the Fermi level are averaged over about 0.1 eV.", "A label such as Co1 counts that element's sites, in the structure's order.", "Our list of phases has no other structure of this formula, so none was compared.", "r²SCAN can give a metal moments that are too large, or that the real one lacks, and can choose the wrong order.", "r²SCAN puts the magnetic metals Cr, Fe and Co too low in energy beside many of their compounds, so this crystal's energy above the hull may be too high."], "caution": "Some of these results are doubtful; see the notes after them.", "values": {"formation_energy_eV_per_atom": 0.031, "energy_above_hull_meV_per_atom": 78, "cohesive_energy_eV_per_atom": 4.34, "band_gap_eV": 0.0, "states_at_fermi_level_per_eV_per_atom": 0.51, "unenhanced_sommerfeld_coefficient_mJ_per_K2_per_mol_of_atoms": 1.21, "density_g_per_cm3": 8.22, "volume_Å3_per_atom": 10.3, "magnetic_order": "ferromagnetic", "kind_of_order_is_decided_in_this_method": false, "net_moment_μB_per_formula_unit": 6.45, "dimensions_of_bonding": 3, "is_polar": false, "nearest_neighbours_Å": {"Co–C": 1.86, "Co–N": 1.86, "Co–Zn": 2.62}, "neighbours": {"Co1": "2 N at 1.86 Å (180° apart), 8 Co at 2.63 Å and 4 Zn at 2.65 Å", "Co2": "2 C at 1.86 Å (180° apart), 4 Zn at 2.62 Å and 8 Co at 2.63 Å", "Co3": "1 N at 1.86 Å, 1 C at 1.87 Å (N–Co–C 180°), 4 Zn at 2.63 Å and 8 Co at 2.63 Å", "Zn": "12 Co (4 at 2.62, 4 at 2.63 and 4 at 2.65 Å) [cuboctahedron]", "C": "6 Co (4 at 1.86 and 2 at 1.87 Å) [CCo₆ octahedron]", "N": "6 Co at 1.86 Å [NCo₆ octahedron]"}, "shortest_distances_of_other_pairs_Å": {"Zn–Zn": 3.68}, "lowest_mixture_of_other_formulas": [{"formula": "Co", "share_of_atoms": 0.5}, {"formula": "Co2Zn3", "space_group": "P4_132", "share_of_atoms": 0.25, "formation_energy_eV_per_atom": -0.069, "structure_is_from": "our own calculations"}, {"formula": "ZnCN2", "space_group": "I-42d", "share_of_atoms": 0.2, "formation_energy_eV_per_atom": -0.149, "structure_is_from": "the Materials Project"}, {"formula": "C", "share_of_atoms": 0.05}], "energy_above_that_mixture_meV_per_atom": 78}, "structure": {"cell": {"a": 3.717, "c": 7.459}, "sites": [["Co", "2e", 0, 0.5, 0.5], ["Co", "2f", 0, 0.5, 0], ["Co", "2g", 0, 0, 0.2502], ["Zn", "2h", 0.5, 0.5, 0.247], ["C", "1a", 0, 0, 0], ["N", "1b", 0, 0, 0.5]], "relaxed_in": "r²SCAN", "before_relaxation": {"source": "a calculated one, made by putting other elements into a structure from the Materials Project or the Crystallography Open Database and relaxing it with the learned potential PET-OMat", "space_group": "P4/mmm", "cell": {"a": 3.74, "c": 7.45}, "sites": [["Co", "2e", 0, 0.5, 0.5], ["Co", "2f", 0, 0.5, 0], ["Co", "2g", 0, 0, 0.2499], ["Zn", "2h", 0.5, 0.5, 0.2478], ["C", "1a", 0, 0, 0], ["N", "1b", 0, 0, 0.5]]}}, "notes_on_the_results": {"notes": ["The formation energy is relative to ferromagnetic fcc Co (lower in r²SCAN than its usual form), hcp Zn, graphite and N₂ molecules.", "The magnetic order is undecided, since the lowest states are too close to rank with confidence."]}, "run_times": {"relaxation_and_ground_state": ["r²SCAN single point, 9 runs (10 atoms): from 10 s (100 k-points, spin-polarised) to 43 s (432 k-points, spin-polarised, light settings) on 4 vCPUs (AMD EPYC), summing to 3.1 min.", "r²SCAN single point, 11 runs (spin-polarised): from 16 s (10 atoms, 968 k-points) to 47 s (20 atoms, 243 k-points, light settings) on 16 vCPUs (AMD EPYC), summing to 4.4 min.", "r²SCAN relaxation, 4 runs (spin-polarised): from 15 s (10 atoms, 384 k-points, 5 steps) to 52 s (20 atoms, 196 k-points, 8 steps) on 16 vCPUs (AMD EPYC), summing to 1.7 min.", "r²SCAN single point (10 atoms, 432 k-points, spin-polarised, light settings): 36 s on 4 vCPUs (AMD EPYC).", "r²SCAN single point, 5 runs (spin-polarised, light settings): from 36 s (20 atoms, 256 k-points) to 3.5 min (10 atoms, 432 k-points) on 16 vCPUs (AMD EPYC), summing to 7.8 min.", "r²SCAN single point, with its SCF unconverged, 2 runs (10 atoms, 432 k-points, spin-polarised, light settings): 4.4 to 7.5 min each on 4 vCPUs (AMD EPYC).", "r²SCAN single point with band energies (10 atoms, 968 k-points, bands at 205 k-points, spin-polarised): 19 s on 16 vCPUs (AMD EPYC).", "Together these used 4.9 vCPU-hours."]}}